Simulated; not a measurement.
{"formula": "GdV0.25Cr0.75O3", "space_group": "Pnma", "property": "random alloy", "of": {"alloy": "GdV1-xCrxO3", "x": 0.75}, "method": {"name": "r²SCAN+U (U = 1 eV on Cr and 1 eV on V) on a special quasirandom cell of 80 atoms, at 0 K and without the entropy of mixing; the gap is HSE06's without spin–orbit coupling, from that cell's highest filled level to its lowest empty one", "program": "The DFT code, and icet 4.0 for the arrangement", "known_error": "In our tests on 44 magnetic insulators of 3d metals, HSE06 missed the measured gap, mostly an edge of absorption, by 0.7 eV on average, and was usually too wide."}, "notes": ["The gap is that of one small arrangement, whose outermost levels may lie on a few atoms, so it can differ in a larger cell.", "In our tests two codes' mixing energies differed by up to 1.3 meV per atom, which here would be 0.03 eV in the interaction parameter.", "r²SCAN+U can choose the wrong magnetic order for an end member, or give one to a crystal that really has none.", "The cell holds only 4 V atoms, so it is a rough stand-in for a random alloy.", "The distances are means over each shared site's 6 nearest atoms.", "The formation energy is relative to ferromagnetic hcp Gd, Cr's fitted energy, V's fitted energy and O₂'s fitted energy."], "values": {"band_gap_eV": 3.01, "mixing_energy_meV_per_atom": 1.7, "interaction_parameter_eV_per_shared_site": 0.044, "formation_energy_eV_per_atom": -3.183, "net_spin_moment_μB_per_atom": 0.0, "mean_sizes_of_spin_moments_in_atomic_spheres_μB": {"Gd": 6.85, "Cr": 2.37, "V": 1.46}, "density_g_per_cm3": 7.58, "volume_Å3_per_atom": 11.26, "volume_above_vegards_law_percent": -0.1, "mean_nearest_neighbour_distances_Å": {"V–O": 2.01, "Cr–O": 1.99}}, "structure": {"cell": {"a": 5.562, "b": 7.607, "c": 5.324}, "sites": [["Gd", "4c", 0.0621, 0.25, 0.4835], [{"V": 0.25, "Cr": 0.75}, "4a", 0, 0, 0], ["O", "4c", 0.4698, 0.25, 0.5989], ["O", "8d", 0.2026, 0.5512, 0.6965]], "relaxed_in": "r²SCAN+U", "starting_structure": "one between the relaxed GdVO3 and GdCrO3, both begun in the structure of GdVO3, which is a calculated one from the Materials Project"}, "ground_state": {"method": "r²SCAN+U", "program": "dft", "energy_above_hull_meV_per_atom": 2}, "notes_on_the_results": {"notes": ["The cell's spins were started in the antiferromagnetic order that was found for GdCrO3, with its ions' orbitals filled as in the end members. Another cell, which was started in GdVO3's order, gave a mixing energy of 3.5 meV per atom, at x = 0.75. No other start was tried, so a lower state may exist, and a real alloy's spins may be disordered. The mixing energy is taken from each end member's own lowest state, which for GdVO3 is ferrimagnetic.", "The structure is the supercell's average, in GdVO3's symmetry, and the atoms lie up to 0.05 Å from its sites. A learned potential took the relaxation's first steps, and DFT finished it."]}, "run_times": {"this_property": ["r²SCAN+U single point, 12 runs (20 atoms, spin-polarised): from 8 s (24 k-points, light settings) to 2.1 min (180 k-points) on 4 vCPUs, summing to 13 min.", "r²SCAN+U single point, 33 runs (spin-polarised, light settings): from 15 s to 1.8 min (both of those: 20 atoms, 90 k-points) on 16 vCPUs, summing to 22 min.", "r²SCAN+U search for the lowest filling of the orbitals, 2 runs (20 atoms, 18 k-points, spin-polarised, light settings): 48 s to 13 min each on 4 vCPUs (Intel Xeon).", "r²SCAN+U relaxation, 2 runs (20 atoms, spin-polarised): 80 s (36 k-points, 9 steps) and 5.1 min (180 k-points, 5 steps) on 4 vCPUs (Intel Xeon).", "r²SCAN+U relaxation (20 atoms, 90 k-points, spin-polarised, 4 steps): 23 s on 16 vCPUs (AMD EPYC).", "r²SCAN+U single point with band energies (20 atoms, 180 k-points, bands at 117 k-points, spin-polarised): 4 s on one H100 GPU.", "r²SCAN+U single point with band energies (20 atoms, 180 k-points, bands at 42 k-points, spin-polarised): 88 s on 4 vCPUs (Intel Xeon Platinum 8488C).", "The learned potential PET-OMat, first guess at the structure, which DFT may not use (20 atoms): 9 s on 4 vCPUs (AMD EPYC).", "r²SCAN+U single point, 22 runs (20 atoms, spin-polarised): from 13 s to 30 s (both of those: 36 k-points, light settings) on 4 vCPUs (AMD EPYC), summing to 8.7 min.", "r²SCAN+U single point, 22 runs (spin-polarised): from 8 s (20 atoms, 36 k-points, light settings) to 30 min (80 atoms, 48 k-points) on 16 vCPUs, summing to 60 min.", "r²SCAN+U relaxation, 5 runs (spin-polarised): from 19 s (20 atoms, 36 k-points, 5 steps) to 22 min (80 atoms, 3×3×3 k-mesh, 7 steps) on 16 vCPUs, summing to 43 min.", "r²SCAN+U single point with band energies, 5 runs (spin-polarised): from 46 s (20 atoms, 200 k-points, bands at 15 k-points) to 30 min (80 atoms, 48 k-points, bands at 21 k-points) on 16 vCPUs (AMD EPYC), summing to 62 min.", "The learned potential PET-OMat, relaxations of the shaken end members, with the choice of their supercell, 2 runs (80 atoms): 34 s each on 4 vCPUs (AMD EPYC).", "icet and the learned potential PET-OMat, search for a special quasirandom structure, and its relaxation to start DFT from, 2 runs (80 atoms): 38 to 39 s each on 4 vCPUs (AMD EPYC).", "HSE06 single point with band energies (80 atoms, 8 k-points, bands at 2 k-points, spin-polarised): 7.7 min on 32 vCPUs (AMD EPYC).", "Together these used 57 vCPU-hours and 4 s of an H100.", "Its runs, timed or not, include those on its pure end members."]}}